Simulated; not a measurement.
{"formula": "NH4BAsO4F", "space_group": "Cc", "property": "second-order optical susceptibility", "method": {"name": "r²SCAN perturbation theory to third order, for the electrons at low frequency with the ions held, on the structure from r²SCAN+rVV10", "program": "The DFT code, with our own scripts for the figures over directions", "known_error": "In our tests on 17 crystals with gaps over 1.5 eV in r²SCAN, a main entry was typically 15% from the one measured with infrared light and at worst 3 times it, in NaNO₂, and small entries were far rougher."}, "notes": ["The response has local fields but no excitons, and keeps r²SCAN's own gap, which is about 5.5 eV on its k-mesh, though a mesh can miss the band edges.", "d is half of χ⁽²⁾, in Voigt's notation with x, y and z along a, b and c. Symmetry, and Kleinman's at low frequency, gives the entries that aren't listed, and all change sign in the inverted crystal.", "A powder's d is Kurtz and Perry's root mean square over orientations, which ignores phase matching. The largest d is a size, without its sign.", "Miller's ratio is the powder's d over the cube of the mean linear susceptibility.", "The groups that contain hydrogen are held in one orientation here. In a real crystal such groups often turn or are disordered, which can average their share of the effect away.", "The remaining notes are on the crystal's structure and ground state.", "The gap in r²SCAN+rVV10 is typically 20 to 30% too narrow, by our tests."], "structure": {"cell": {"a": 4.404, "b": 8.079, "c": 12.468, "beta": 90.14}, "sites": [["N", "4a", 0, 0.1487, 0], ["H", "4a", 0.013, 0.2666, 0.032], ["H", "4a", 0.198, 0.0863, 0.0164], ["H", "4a", 0.3227, 0.4144, 0.5357], ["H", "4a", 0.4634, 0.3455, 0.4193], ["B", "4a", 0.3899, 0.3399, 0.8052], ["As", "4a", 0.397, 0.0174, 0.7223], ["O", "4a", 0.0164, 0.4695, 0.0975], ["O", "4a", 0.1179, 0.1286, 0.2226], ["O", "4a", 0.1658, 0.4736, 0.8169], ["O", "4a", 0.2236, 0.1896, 0.7729], ["F", "4a", 0.0249, 0.1777, 0.4064]], "relaxed_in": "r²SCAN+rVV10", "starting_structure": "a calculated one from the Materials Project"}, "values": {"powder_d_pm_per_V": 1.18, "largest_d_with_pump_and_harmonic_polarised_alike_pm_per_V": 1.88, "light_polarised_for_that_d": "at θ = 75° from z and φ = 126° from x", "d_pm_per_V": {"d12": -1.3, "d32": 0.8, "d13": 0.74, "d31": 0.56, "d11": -0.48, "d33": 0.26}, "refractive_indices_for_light_polarised": {"at θ = 13° from z and φ = 0° from x": 1.569, "at θ = 77° from z and φ = 180° from x": 1.592, "along b": 1.605}, "miller_ratio_pm_per_V": 0.334}, "ground_state": {"method": "r²SCAN+rVV10", "program": "dft", "energy_above_hull_meV_per_atom": 20, "magnetic_order": "none"}, "run_times": {"this_property": ["r²SCAN DFPT Raman tensors and χ⁽²⁾ with their ground state (24 atoms, 12 k-points, 54-point k-mesh for the density and further k-points of its own for the field's response): 65 s on 16 vCPUs (Intel Xeon)."]}}